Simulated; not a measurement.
{"formula": "Co2Pt", "space_group": "I4_1/amd", "property": "magnetic ground state among collinear orders", "method": {"name": "r²SCAN", "program": "dft", "known_error": "On metals of V to Ni other than oxides and halides in our tests, it told rightly whether a magnet has a net moment or is an antiferromagnet in 82 of 96, made strong magnets' net moments 14% too large on average, and gave moments to 13 of 22 that have no magnetic order. Its competing phases and elements may have used any of our builds. Put on one zero, their energies agreed within 0.13 meV per atom in nine of ten, but about one magnetic run in fifty ended in another state."}, "notes": ["The moments are spins alone, and a site's is that within a sphere whose radius is about 0.4 of its atom's shortest bond.", "A label such as Co1 counts that element's sites, in the structure's order.", "The values with spin–orbit coupling rest on a further run, with no atom moved and the spins started along c. All the others leave it out.", "Moments that are too large can reverse the polarisation's sign, as they do in iron.", "r²SCAN puts the magnetic metals Cr, Fe and Co too low in energy beside many of their compounds, so one that has been made can seem unstable, most of all where that element is among its competing phases.", "In our tests r²SCAN made most magnetic metals' net moments too large, a few by over half. A weak moment can be several times too large, and even a large one may not be real."], "caution": "Some of these results are doubtful; see the notes after them.", "values": {"magnetic_order": "ferromagnetic", "kind_of_order_is_decided_in_this_method": true, "net_moment_μB_per_formula_unit": 4.27, "magnetisation_T": 1.32, "site_moments_μB": {"Co1": 2.09, "Co2": 2.12, "Pt": 0.33}, "spin_polarisation_at_fermi_level_percent": -77, "with_spin_orbit": {"sizes_of_spin_moments_μB": {"Co": 2.09, "Pt": 0.33}, "net_spin_moment_μB_per_formula_unit": 4.25}, "without_it_on_the_same_k_points": {"sizes_of_spin_moments_μB": {"Co": 2.1, "Pt": 0.33}, "net_spin_moment_μB_per_formula_unit": 4.27}, "list_of_orders": [{"order": "parallel spins", "energy_meV_per_magnetic_atom": 0}, {"order": "spins opposed in none of the Co1–Co2 pairs at 2.52 Å, none of the Co1–Co1 pairs at 2.63 Å and all of the Co2–Co2 pairs at 2.76 Å", "energy_meV_per_magnetic_atom": 92}, {"order": "spins opposed in 1/4 of the Co1–Co2 pairs at 2.52 Å, half of the Co1–Co1 pairs at 2.63 Å and 1/4 of the Co2–Co2 pairs at 2.76 Å", "energy_meV_per_magnetic_atom": 190}, {"order": "spins opposed in all of the Co1–Co2 pairs at 2.52 Å, none of the Co1–Co1 pairs at 2.63 Å and none of the Co2–Co2 pairs at 2.76 Å", "energy_meV_per_magnetic_atom": 318}]}, "structure": {"origin_choice": 2, "cell": {"a": 3.725, "c": 21.702}, "sites": [["Co", "8e", 0, 0.25, 0.1252], ["Co", "8e", 0, 0.25, 0.297], ["Pt", "8e", 0, 0.25, 0.7939]], "relaxed_in": "r²SCAN", "starting_structure": "a calculated one from the Alexandria database"}, "ground_state": {"method": "r²SCAN", "program": "dft", "energy_above_hull_meV_per_atom": 29}, "notes_on_the_results": {"notes": ["By their coarse meshes of k-points, the list's energies can be several meV off.", "The polarisation is averaged over about 0.1 eV, and is negative since it favours the minority spin.", "This is the lowest state found from 16 collinear starts. The list's distances and energies, per Co, are from rougher runs with fewer k-points, on the structure relaxed from parallel spins. With the two compared states relaxed and with the full k-points, the best other state lies 71 meV per Co higher. The list leaves out further states, from +207 up."]}}